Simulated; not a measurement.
{"series": "Guests making the same hops into vacancies of amorphous Ru₃₇Ta₃₇N₂₆, in which only the guest changes", "guest": "La", "host": "amorphous Ru₃₇Ta₃₇N₂₆", "what": "One La atom on a site of Ru or Ta, hopping into a vacancy of that site's element beside it. A real glass needn't diffuse by vacancies, which can close up, above all when it's warm.", "method": "Plane-wave PAW DFT in our DFT code, in neutral cells at the host's own lattice, with a Gaussian smearing of 0.1 eV and no vibrational terms. r²SCAN relaxed the atoms to about 0.025 eV/Å, and ran climbing-image elastic bands to 0.06, at the one k-point (¼, ¼, ¼) and without the program's default test that a top has only one unstable direction. Its energies are single points with a search for lower electronic states, on a shifted 2×2×2 mesh, with a smooth cutoff centred on 510 eV, and are extrapolated to no smearing. PBEsol and RPBE have the same structures, scaled to the host's volume in that functional, with no relaxation or search of their own, so a very low barrier can come out negative. They start from r²SCAN's state, or for a foreign guest from V to Ni afresh, with a moment on it.", "search": "The learned potential PET-MAD-S 1.6 tried 24 random vacancies, each with up to three of its nearest like atoms. 21 stayed open at both ends of a hop with a barrier, and each took its easiest such hop. r²SCAN ran 12 of them for the host's own atom, and these are among those that it confirmed. So they aren't a fair sample of all its sites, and probably favour that atom over a guest. A guest starts from that atom's band. The potential also relaxed three bowed paths for it, and r²SCAN ran the lowest that went another way, if that was about as low. Other neighbours' hops, and the vacancy's way back round the guest, weren't tried.", "definitions": "The substitution energy is that of exchanging a host atom for the guest, with both elements as reservoirs. It and the binding count from any lower state to which the host relaxed once its atom was put back (host_settled_by_eV). A vacancy's formation energy is against its own element too. The binding is positive where the guest makes the vacancy cheaper to form. The barrier is the path's top over its start. The activation over the host's own atom is the guest's barrier, less that atom's on the same hop and less the binding. An element's reference is its crystal, relaxed in each functional: double hexagonal close-packed La; hexagonal close-packed Ru; body-centred cubic Ta. A rate is (kT/h) exp(−barrier/kT), with that prefactor assumed, for a guest that is already at the start. It ignores the hop back, and so is no rate of diffusion. Neighbours lie within 0.45 Å of the sum of the two covalent radii. Charges and volumes are Bader's, and are null where the program warned of unstable basins at or beside the guest, and for Be, whose charges proved erratic. Moments are Hirshfeld's, and in a host that is otherwise no magnet a small one on the cell alone may be an artefact. atoms_near lists those within 3.6 Å of the guest, by their x, y and z from it in Å. band is at the one k-point, and gives each image's distance of the guest from its start in Å, and its energy in eV. Of the other bands, an unfinished one was usually stopped as too high, so its top is no saddle, and one to no well ends under 0.05 eV below its top. band's_warnings are the program's own codes. estimated_change_at_a_relaxed_volume_eV comes from the pressures and the bulk modulus, and isn't included in any value.", "lab_check": "This sort of host hasn't been checked. In metallic glasses, changes between guests in the main method's mean activation over the host's own atom missed those in measured activation energies of diffusion by 105% of their size.", "known_errors": "Sites differ, and one guest's barriers in one host scatter by a median 60% of their mean. A missed path leaves a barrier too high. Twice as many bowed paths from another seed moved 48 barriers by a mean of 0.000 eV (0.0% of their mean size). Going from the one k-point to the mesh moved 1309 barriers of voids and vacancies by a mean of 0.05 eV (5% of their mean size), and a 3×3×3 mesh then moved 16 voids' barriers by a mean of 0.02 eV (1% of their mean size). VASP's r²SCAN, on the same structures, differed from 23 barriers by a mean of 0.005 eV (0.5% of their mean size). The test of a top's order left 13 voids' barriers unchanged, 12 of them in metallic glasses. Three more, in trial cells of nitrides, gave no comparison, as the repeat found a lower start. No larger cell was tried.", "the_host": {"cells": "3 periodic cells with no surface, chosen from four or five for a low energy and no strong Bragg peak, though so small a cell can be partly ordered or demixed. Learned potentials quenched them from the melt (NEP89, under 1 GPa, at about 40 and 100 K/ps), with springs to keep hot anions from pairing. The learned PET-MAD-S 1.6 annealed each briefly and kept whichever of 540 or more local disturbances, swaps of unlike atoms among them, lowered it, and r²SCAN relaxed it to about zero stress. Such a glass can still settle further, and a deposited film can be more porous, less pure or crystalline.", "atoms_in_a_cell": {"N": 28, "Ru": 40, "Ta": 40}, "in_r²SCAN_without_spin": {"density_g_cm3": 13.24, "one_cell's_rough_bulk_modulus_GPa": 230, "states_at_the_Fermi_level_per_eV_and_atom": 0.48, "mean_Bader_charges_e": {"N": -1.59, "Ru": -0.57, "Ta": 1.68}}}, "over_the_hops": {"on_Ru_sites": {"substitution_energy_eV": {"count": 2, "mean": {"r²SCAN": 1.87, "PBEsol": 1.6, "RPBE": 1.75}, "r²SCAN's_range": [0.89, 2.85], "r²SCAN's_standard_error": 0.98, "methods'_agreement_beyond_0.05_eV": {"on_each_member's_sign": {"agree": 2, "disagree": 0}, "on_each_pair's_order": {"agree": 1, "disagree": 0}}}, "activation_over_the_host's_own_atom_eV": null}, "on_Ta_sites": {"substitution_energy_eV": {"count": 2, "mean": {"r²SCAN": 1.01, "PBEsol": 0.94, "RPBE": 0.93}, "r²SCAN's_range": [0.19, 1.83], "r²SCAN's_standard_error": 0.82, "methods'_agreement_beyond_0.05_eV": {"on_each_member's_sign": {"agree": 2, "disagree": 0}, "on_each_pair's_order": {"agree": 1, "disagree": 0}}}, "activation_over_the_host's_own_atom_eV": {"count": 1, "mean": {"r²SCAN": -1.52, "PBEsol": -1.38, "RPBE": -1.49}, "methods'_agreement_beyond_0.05_eV": {"on_each_member's_sign": {"agree": 1, "disagree": 0}}}}}, "hops": [{"hop": 1, "cell": 1, "between_sites_of": "Ru", "no_barrier": "From both sites the guest relaxed to within 1 Å of one place, so it makes no hop between them.", "no_binding": "The guest's places with and without the vacancy are 1.5 Å apart, so the difference between two sites might count as binding.", "doubts": ["At the start, the guest lies over 1 Å from its place in the hop of the host's own atom."], "substitution_energy_eV": {"r²SCAN": 2.85, "PBEsol": 2.48, "RPBE": 2.63}, "barrier_of_the_host's_own_atom_eV": {"r²SCAN": 0.83, "PBEsol": 0.74, "RPBE": 0.73}, "vacancy's_formation_energy_with_no_guest_eV": {"PBEsol": 1.61, "RPBE": 1.44}, "in_r²SCAN": {"with_no_vacancy": {"distance_from_the_site_Å": 0.2, "neighbours": {"Ru": {"count": 9, "shortest_Å": 2.6, "mean_Å": 3.05}, "Ta": {"count": 7, "shortest_Å": 2.85, "mean_Å": 3.31}}, "charge_e": 0.8, "volume_Å³": 17.6, "moment_μB": 0.0}, "at_the_start": {"neighbours": {"Ru": {"count": 9, "shortest_Å": 2.77, "mean_Å": 3.27}, "Ta": {"count": 8, "shortest_Å": 2.82, "mean_Å": 3.43}}, "charge_e": 1.17, "volume_Å³": 19.8, "moment_μB": 0.0, "atoms_near": "Ru -1.46 -2.34 -0.32; Ta 1.65 2.24 -0.51; Ru -1.42 -1.00 2.23; Ru 2.24 -0.24 -2.20; Ta -3.20 -0.09 0.43; Ta -0.09 1.08 -3.08; Ru 0.53 2.69 1.79; Ru -1.97 1.66 2.07; Ru 0.47 -2.91 1.53; Ta 2.55 -0.80 2.22; Ta 0.55 -2.01 -2.78; Ru -2.31 1.84 -1.90; Ta 2.50 -2.47 -0.31; Ru 3.55 0.15 0.14"}}}, {"hop": 2, "cell": 1, "between_sites_of": "Ta", "substitution_energy_eV": {"r²SCAN": 1.83, "PBEsol": 1.72, "RPBE": 1.61}, "activation_over_the_host's_own_atom_eV": {"r²SCAN": -1.52, "PBEsol": -1.38, "RPBE": -1.49}, "barrier_of_the_host's_own_atom_eV": {"r²SCAN": 1.47, "PBEsol": 1.43, "RPBE": 1.57}, "vacancy's_formation_energy_with_no_guest_eV": {"r²SCAN": 2.0, "PBEsol": 2.26, "RPBE": 1.8}, "in_r²SCAN": {"with_no_vacancy": {"distance_from_the_site_Å": 0.3, "neighbours": {"N": {"count": 4, "shortest_Å": 2.33, "mean_Å": 2.49}, "Ru": {"count": 5, "shortest_Å": 2.73, "mean_Å": 3.02}, "Ta": {"count": 9, "shortest_Å": 3.02, "mean_Å": 3.41}}, "charge_e": 1.4, "volume_Å³": 16.6, "moment_μB": 0.0}, "at_the_start": {"neighbours": {"N": {"count": 4, "shortest_Å": 2.31, "mean_Å": 2.65}, "Ru": {"count": 6, "shortest_Å": 2.68, "mean_Å": 3.12}, "Ta": {"count": 7, "shortest_Å": 3.03, "mean_Å": 3.36}}, "charge_e": 1.39, "volume_Å³": 17.9, "moment_μB": 0.0, "atoms_near": "N -1.34 -1.88 -0.15; N -1.51 1.76 -0.64; Ru 0.05 2.61 0.60; Ru 1.70 -0.75 -2.06; N 1.04 -2.46 0.82; Ta 0.17 -2.76 -1.23; Ta 2.85 1.02 0.25; Ru 1.43 -1.11 2.46; Ru -0.16 2.14 -2.21; N -2.04 -0.33 2.28; Ta -0.92 -2.53 1.88; Ta -2.35 1.83 1.40; Ru 1.57 1.65 2.49; Ta -0.58 0.45 3.41; Ta 2.98 -1.81 0.30"}, "at_the_top": {"neighbours": {"N": {"count": 3, "shortest_Å": 2.37, "mean_Å": 2.65}, "Ru": {"count": 6, "shortest_Å": 2.66, "mean_Å": 3.13}, "Ta": {"count": 9, "shortest_Å": 3.03, "mean_Å": 3.6}}, "charge_e": 1.36, "volume_Å³": 18.5, "moment_μB": 0.0, "atoms_near": "N -1.30 -1.97 0.17; N -2.08 1.17 -0.53; Ru 0.22 2.40 1.14; Ru 1.72 -1.14 -1.78; Ru -0.08 2.07 -2.06; Ta 2.88 0.81 0.46; Ta 0.15 -3.00 -0.84; N 1.07 -2.72 1.16; Ta -2.32 1.68 1.47; Ru 1.45 -1.26 2.65; N -2.00 -0.71 2.64; Ta -0.88 -2.65 2.16; Ru 2.42 1.77 -1.89"}, "moving_most_across_the_top": "Ru, 2.9 Å from the guest", "at_the_end": {"neighbours": {"N": {"count": 4, "shortest_Å": 2.4, "mean_Å": 2.7}, "Ru": {"count": 7, "shortest_Å": 2.58, "mean_Å": 3.16}, "Ta": {"count": 7, "shortest_Å": 3.24, "mean_Å": 3.48}}, "charge_e": 1.5, "volume_Å³": 18.0, "moment_μB": 0.0}, "jump_Å": 2.4, "neighbours_left_behind": 9, "other_atoms_that_moved_over_1_Å": [], "band": [[0.0, 0.0], [0.1, 0.05], [0.3, 0.17], [0.6, -0.06], [0.7, -0.29], [0.7, -0.49], [1.2, -0.3], [1.8, -0.32], [2.2, -0.59], [2.4, -0.91], [2.4, -0.88]], "band's_warnings": ["neb_end_point"], "moved_with_spin": false, "rise_in_the_cell's_pressure_from_start_to_top_GPa": 0.2, "estimated_change_at_a_relaxed_volume_eV": {"barrier": 0.0}}}, {"hop": 3, "cell": 2, "between_sites_of": "Ta", "no_barrier": "From both sites the guest relaxed to within 1 Å of one place, so it makes no hop between them.", "no_binding": "Beside the vacancy the guest led to an arrangement that is lower for the host's own atom too, and that gain would count as binding.", "substitution_energy_eV": {"r²SCAN": 0.19, "PBEsol": 0.16, "RPBE": 0.25}, "barrier_of_the_host's_own_atom_eV": {"r²SCAN": 1.54, "PBEsol": 1.68, "RPBE": 1.43}, "vacancy's_formation_energy_with_no_guest_eV": {"r²SCAN": 2.91, "PBEsol": 3.19, "RPBE": 2.65}, "in_r²SCAN": {"with_no_vacancy": {"distance_from_the_site_Å": 0.9, "neighbours": {"N": {"count": 4, "shortest_Å": 2.45, "mean_Å": 2.58}, "Ru": {"count": 3, "shortest_Å": 3.23, "mean_Å": 3.28}, "Ta": {"count": 9, "shortest_Å": 3.28, "mean_Å": 3.51}}, "charge_e": 1.63, "volume_Å³": 21.5, "moment_μB": 0.0}, "at_the_start": {"neighbours": {"N": {"count": 3, "shortest_Å": 2.23, "mean_Å": 2.4}, "Ru": {"count": 6, "shortest_Å": 2.67, "mean_Å": 3.36}, "Ta": {"count": 8, "shortest_Å": 3.11, "mean_Å": 3.63}}, "charge_e": 1.63, "volume_Å³": 20.0, "moment_μB": 0.0, "cell's_moment_μB": 0.6}}}, {"hop": 4, "cell": 3, "between_sites_of": "Ru", "no_barrier": "From both sites the guest relaxed to within 1 Å of one place, so it makes no hop between them.", "doubts": ["At the start, the guest lies over 1 Å from its place in the hop of the host's own atom."], "substitution_energy_eV": {"r²SCAN": 0.89, "PBEsol": 0.71, "RPBE": 0.87}, "barrier_of_the_host's_own_atom_eV": {"r²SCAN": 2.09, "PBEsol": 2.05, "RPBE": 1.98}, "vacancy's_formation_energy_with_no_guest_eV": {"r²SCAN": 0.49, "PBEsol": 0.74, "RPBE": 0.46}, "in_r²SCAN": {"with_no_vacancy": {"distance_from_the_site_Å": 0.6, "neighbours": {"N": {"count": 3, "shortest_Å": 2.47, "mean_Å": 2.65}, "Ru": {"count": 6, "shortest_Å": 2.81, "mean_Å": 3.26}, "Ta": {"count": 10, "shortest_Å": 2.94, "mean_Å": 3.31}}, "charge_e": 1.22, "volume_Å³": 18.1, "moment_μB": 0.0}, "at_the_start": {"neighbours": {"N": {"count": 4, "shortest_Å": 2.46, "mean_Å": 2.72}, "Ru": {"count": 5, "shortest_Å": 3.1, "mean_Å": 3.44}, "Ta": {"count": 10, "shortest_Å": 2.9, "mean_Å": 3.33}}, "charge_e": 1.28, "volume_Å³": 19.0, "moment_μB": 0.0, "atoms_near": "N -0.54 -2.28 -0.75; N -0.13 1.37 -2.22; N 1.51 -1.43 1.66; Ta 0.13 2.84 -0.59; Ta -0.39 -1.04 2.72; Ta 0.83 -1.87 -2.25; Ru -0.51 1.64 2.58; N 2.60 -0.97 -1.50; Ta 1.93 0.90 -2.34; Ru -2.01 -1.49 -2.09; Ta 0.44 -3.12 0.90; Ta 2.27 0.44 2.44; Ru -2.29 2.41 0.63; Ta -2.91 0.17 1.78; Ta -2.25 1.61 -2.01; Ru 2.91 1.98 0.03"}}}], "run_times": ["r²SCAN relaxations and elastic bands in our DFT code, for a hop into a vacancy, 4 runs (107 atoms): 36 to 71 s each on one H200.", "searches for lower electronic states, and single points in r²SCAN, PBEsol and RPBE, in our DFT code, 6 runs (107 to 108 atoms): 45 to 153 s each on one H200.", "a search for paths on the learned potential PET-MAD-S 1.6, 4 runs (107 atoms): 51 to 674 s each on 4 vCPUs (AMD EPYC).", "r²SCAN relaxations and elastic bands in our DFT code, for a hop into a vacancy, 4 runs (107 atoms): 21 to 58 s each on one H100.", "searches for lower electronic states, and single points in r²SCAN, PBEsol and RPBE, in our DFT code, 9 runs (107 to 108 atoms): 48 to 152 s each on one H100.", "r²SCAN relaxations in our DFT code, of a guest on the host's site, 4 runs (108 atoms): 360 to 552 s each on 8 vCPUs (AMD EPYC, Intel Xeon).", "r²SCAN relaxation of an element's crystal in our DFT code, 3 runs (1 to 4 atoms): 11 to 338 s each on 8 vCPUs (AMD EPYC).", "PBEsol relaxation of an element's crystal in our DFT code, 3 runs (1 to 4 atoms): 8 to 19 s each on 8 vCPUs (AMD EPYC).", "RPBE relaxation of an element's crystal in our DFT code, 3 runs (1 to 4 atoms): 8 to 20 s each on 8 vCPUs (AMD EPYC)."]}